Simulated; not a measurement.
{"formula": "Ba4Nb2O9", "space_group": "P6_3/m", "property": "point defect", "of": {"defect": "interstitial O"}, "method": {"name": "DD-RSH-CAM supercell at one k-point, with the atoms held where r²SCAN left them after a search in PBEsol, and corrected for its size", "program": "VASP 6.6.1, with our DFT code for the band gap and the permittivities, and pydefect 0.10.1 for the correction", "known_error": "This sort of defect wasn't checked systematically, but donors' levels deeper than 0.1 eV were 0.4 eV from measured ones on average, and anion vacancies' 0.2 eV."}, "notes": ["Charges from 0 to −2 were calculated, in a supercell of 90 atoms whose images lie 10.5 Å apart. There, at one mean-value k-point, away from Γ, VASP relaxed nine defect structures with PBEsol, and then, with r²SCAN, the best at each charge that the defect held. A relaxation stops, often at its first step in the second functional, once it is predicted to gain under 4 meV more in the first or 8 meV in the second, and that gain is counted. One that runs out of steps may have up to 50 meV left. The size correction (after Kumagai and Oba) uses a static permittivity of 13 to 21 by axis.", "VASP then ran DD-RSH-CAM on three of the defect's structures and on the perfect cell, with the atoms held. Those are the states that were stable in r²SCAN or might become so, and the hybrid hasn't tested any other charge. The valence-band top is the perfect cell's highest level, moved by r²SCAN's step from its k-point to the true top, and the gap of 6.7 eV is DD-RSH-CAM's by our DFT code. DD-RSH-CAM's share of exact exchange falls from 100% at short range to 27% at long range, which is the inverse of the crystal's electronic permittivity, and is half way between at 0.4 Å. Where a band edge is made of d levels whose shell isn't full, DD-RSH-CAM's gap can be far too wide: by 1 to 3 eV in the monoxides from MnO to NiO (Liu et al., 2020, J. Phys.: Condens. Matter 32, 015502). In our tests it is 0.7 eV too wide in TiO₂, whose shell is empty, and in LiCoO₂, whose cobalt has no moment, it is 6.5 eV where HSE06 gives 4.2.", "Only its likeliest places were calculated, so a lower one may have been missed. Only the nearest neighbours are listed, so longer bonds may be left out.", "The remaining notes are on the crystal's structure and ground state.", "In a wide-gap oxide of Ti, V, Nb, Ta, Mo or W, the gap in r²SCAN is typically 0 to 15% below the measured edge of absorption, by our tests."], "caution": "Some of these results are doubtful; see the notes after them.", "structure": {"cell": {"a": 6.089, "c": 16.547}, "sites": [["Ba", "2a", 0, 0, 0.25], ["Ba", "2b", 0, 0, 0], ["Ba", "4f", "1/3", "2/3", 0.1351], ["Nb", "4f", "1/3", "2/3", 0.6591], ["O", "6h", 0.4733, 0.0431, 0.25], ["O", "12i", 0.1101, 0.3553, 0.6088]], "relaxed_in": "r²SCAN", "starting_structure": "a calculated one from the Materials Project"}, "values": {"host_band_gap_eV": 6.74, "stable_charges": [0, -2], "further_charges_may_be_stable": true, "transition_levels": [{"charges": "0/-2", "above_valence_band_eV": 3.57, "below_conduction_band_eV": 3.16}]}, "ground_state": {"method": "r²SCAN", "program": "our DFT code", "energy_above_hull_meV_per_atom": 0, "magnetic_order": "none"}, "notes_on_the_results": {"notes": ["As the Fermi level rises through the gap, the defect's charge goes from 0 to −2. (0/−2) lies 3.57 eV above the valence-band top and 3.16 eV below the conduction-band bottom. It takes more than one electron at once (negative U), and there the charge −1 lies 0.17 eV higher. No positive state was found to be stable in the gap.", "Counting from the valence-band top, the study from r²SCAN's energies, in HSE06's gap of 5.2 eV, has (0/−2) at 2.20 eV. That puts (0/−2) 2.95 eV below HSE06's conduction-band bottom.", "At a charge of −2, it has 1 Nb at 1.95 Å and 2 Ba at 2.67 to 2.78 Å. At a charge of 0, it has 1 O at 1.51 Å.", "At a charge of 0, DD-RSH-CAM leaves a force of 1.7 eV/Å, net of any in the perfect cell, on an atom, so that state might gain up to some tenths of an eV by relaxing.", "No run was made at a positive charge, since the search stops where PBEsol shows no level of the defect's own for more holes, so such a state isn't ruled out."]}, "run_times": {"this_property": ["Our DFT code, r²SCAN DFPT permittivity and Born charges with their ground state (30 atoms, 32 k-points, further k-points of its own for the field's response): 26 s on 16 vCPUs (AMD EPYC).", "Our DFT code, RPA@r²SCAN dielectric matrix at one q-point with its ground state (30 atoms, 4 k-points, 2,217 empty bands, 100 eV screening cutoff): 2.6 min on 16 vCPUs (AMD EPYC).", "Our DFT code, DD-RSH-CAM single point (30 atoms, 18 k-points): 2.0 min on 16 vCPUs (AMD EPYC).", "Our DFT code, DD-RSH-CAM's screened stand-in single point with band energies (30 atoms, 18 k-points, bands at 1 k-point): 2.1 min on 16 vCPUs (AMD EPYC).", "Our DFT code, r²SCAN single point (30 atoms, 32 k-points): 15 s on 4 vCPUs (AMD EPYC).", "Our DFT code, HSE06 single point with band energies (30 atoms, 18 k-points, bands at 1 k-point): 1.8 min on 16 vCPUs (AMD EPYC).", "Our DFT code, r²SCAN single point with band energies (30 atoms, 50 k-points, bands at 4 k-points): 17 s on 4 vCPUs (AMD EPYC).", "Our DFT code, r²SCAN DFPT Γ-point phonons, permittivity and Born charges with their ground state (30 atoms, 32 k-points, further k-points of its own for the field's response): 1.8 min on 16 vCPUs (AMD EPYC).", "pydefect, finite-size charge corrections, 8 runs: 2 to 3 s each on 4 vCPUs (AMD EPYC), summing to 21 s.", "Its runs, timed or not, include those on the perfect crystal, and the semilocal search for the defect's structures."]}}